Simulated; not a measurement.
{"formula": "Mg2Pd8Sb", "space_group": "Immm", "property": "Bader charges", "method": {"name": "r²SCAN, with Bader's analysis of the density", "program": "our DFT code", "known_error": "In our tests on over 100 crystals, our DFT code's and VASP's mean charges of an element differed by 0.01 e in the median, and by about 0.3 e at most, in perchlorates, where our DFT code's match a calculation with all the electrons."}, "notes": ["Sites are numbered by element in the order of the structure's list, and are given only where an element's atoms differ by 0.05 e or more.", "A Bader charge is not an oxidation state: in a salt it's usually smaller, and in an alloy it also counts how the atoms share the space.", "Our own script averages the atoms' charges, and gives any maximum of the density on a bond between two like atoms of a non-metal or metalloid to those atoms.", "Electrons between the atoms, as in an electride, count as an atom's unless the density has a maximum there.", "The values leave out spin–orbit coupling."], "values": {"mean_charges_e": {"Mg": 1.6, "Pd": -0.49, "Sb": 0.74}, "charges_of_unlike_sites_e": {"Pd1": -0.37, "Pd2": -0.43, "Pd3": -0.59}, "mean_basin_volumes_Å3": {"Mg": 5.5, "Pd": 19.0, "Sb": 16.3}}, "structure": {"cell": {"a": 4.488, "b": 5.846, "c": 13.639}, "sites": [["Mg", "4i", 0, 0, 0.1877], ["Pd", "4g", 0, 0.236, 0], ["Pd", "4j", 0.5, 0, 0.3229], ["Pd", "8l", 0, 0.2662, 0.3522], ["Sb", "2c", 0.5, 0.5, 0]], "relaxed_in": "r²SCAN", "starting_structure": "a calculated one from the Alexandria database"}, "ground_state": {"method": "r²SCAN", "program": "our DFT code", "energy_above_hull_meV_per_atom": 55, "magnetic_order": "none"}, "notes_on_the_results": {"notes": ["The remaining notes are on the crystal's structure and ground state.", "Another structure of this formula, one from Alexandria in space group C2/m, lies 30 meV per atom below the crystal."]}, "run_times": {"this_property": ["Our DFT code, r²SCAN single point with Bader charges (11 atoms, 480 k-points): 56 s on 4 vCPUs (Intel Xeon)."]}}